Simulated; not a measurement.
{"formula": "NbPdCu", "space_group": "P-6m2", "property": "relaxed structure and formation energy", "method": {"name": "r²SCAN", "program": "dft", "known_error": "On alloys and other crystals with few anions or none in our tests, it missed measured formation enthalpies by 0.05 eV per atom and volumes by 1.5% on average. Its competing phases and elements may have used any of our builds. Put on one zero, their energies agreed within 0.13 meV per atom in nine of ten, but about one magnetic run in fifty ended in another state."}, "notes": ["A learned potential took the relaxation's first steps, and DFT finished it. No distortion of lower symmetry was looked for, except any that an order of spins or orbitals brings, so the crystal may be unstable against one.", "The hull is built from a list of measured and predicted phases of these elements, in the same method. Most of those were relaxed by a learned potential and then loosely by DFT, which in a few left the potential's cell as it was.", "In our tests the cohesive energies of 22 transition metals missed by 0.4 eV per atom on average, and a compound carries its elements' errors in proportion.", "The states at the Fermi level are averaged over about 0.1 eV.", "The formation energy is relative to bcc Nb, fcc Pd (ferromagnetic in r²SCAN, unlike the real metal; the moments lower that metal by about 10 meV per Pd atom) and fcc Cu.", "Our list of phases has no other structure of this formula, so none was compared."], "structure": {"cell": {"a": 4.348, "c": 2.692}, "sites": [["Nb", "1a", 0, 0, 0], ["Pd", "1d", "1/3", "2/3", 0.5], ["Cu", "1f", "2/3", "1/3", 0.5]], "relaxed_in": "r²SCAN", "before_relaxation": {"source": "a calculated one from the Alexandria database", "space_group": "P-6m2", "cell": {"a": 4.383, "c": 2.73}, "sites": [["Nb", "1a", 0, 0, 0], ["Pd", "1d", "1/3", "2/3", 0.5], ["Cu", "1f", "2/3", "1/3", 0.5]]}}, "values": {"formation_energy_eV_per_atom": -0.176, "energy_above_hull_meV_per_atom": 52, "cohesive_energy_eV_per_atom": 4.98, "band_gap_eV": 0.0, "states_at_fermi_level_per_eV_per_atom": 0.78, "unenhanced_sommerfeld_coefficient_mJ_per_K2_per_mol_of_atoms": 1.84, "density_g_per_cm3": 9.9, "volume_Å3_per_atom": 14.69, "magnetic_order": "none", "dimensions_of_bonding": 3, "is_polar": false, "nearest_neighbours_Å": {"Pd–Cu": 2.51, "Nb–Nb": 2.69}, "neighbours": {"Nb": "2 Nb at 2.69 Å, 6 Pd at 2.85 Å and 6 Cu at 2.85 Å", "Pd": "3 Cu at 2.51 Å, 2 Pd at 2.69 Å and 6 Nb at 2.85 Å", "Cu": "3 Pd at 2.51 Å, 2 Cu at 2.69 Å and 6 Nb at 2.85 Å"}, "lowest_mixture_of_other_formulas": [{"formula": "NbPd2", "space_group": "Immm", "share_of_atoms": 0.5, "formation_energy_eV_per_atom": -0.436, "structure_is_from": "the Materials Project"}, {"formula": "NbCu2", "space_group": "P6/mmm", "share_of_atoms": 0.5, "formation_energy_eV_per_atom": -0.02, "structure_is_by_analogy": true}], "energy_above_that_mixture_meV_per_atom": 52}, "notes_on_the_results": {"notes": ["No lower state came from starting with parallel or opposed spins."]}, "run_times": {"relaxation_and_ground_state": ["The learned potential PET-MAD, first guess at the structure, which DFT may not use (3 atoms): 14 s on 4 vCPUs (AMD EPYC).", "r²SCAN single point, 10 runs: from 5 s (3 atoms, 832 k-points, light settings) to 21 s (6 atoms, 416 k-points, spin-polarised, light settings) on 4 vCPUs (AMD EPYC), summing to 94 s.", "r²SCAN relaxation, 2 runs (3 atoms): 10 s (1,134 k-points, 5 steps) and 28 s (5,625 k-points, 6 steps) on 4 vCPUs (AMD EPYC).", "r²SCAN single point with band energies (3 atoms, 1,215 k-points, bands at 363 k-points): 10 s on 4 vCPUs (AMD EPYC).", "Together these used 10 vCPU-minutes."]}}